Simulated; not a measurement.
{"step": "HfCp2* → Hf(Cp)* + (Cp)*", "abbreviations": {"Cp": "cyclopentadienyl, C5H5"}, "face": "HfN(100)", "about": "Part of a network of reactions for the thermal atomic layer deposition of HfN on itself. The slab was cut from the crystal at rev-vdW-DF2's lattice (a = 4.529 Å), and is 6.9 Å thick, with its lowest 50% of atoms held and Hf and N outermost. In rev-vdW-DF2 it had the lowest surface energy of 6 endings with the film's own formula, of 6 low-index faces that aren't polar, each in its smallest cell. In rev-vdW-DF2's tests of this slab with Cl, CO and an adatom, a finer k-mesh than the energies' moved an energy of adsorption by up to 0.02 eV (1.1%), a wider cell (where the site was the same) by 0.01 eV (0.6%), and more held layers by 0.07 eV (3.0%), where the percentages are of those energies' mean size. Its low work function can bring the program's warning of density in the vacuum, but 7.5 Å more vacuum moved the energies of NH₃, NH₂ and Br by at most 0.001 eV (0.1% of their binding). Vibrations are taken on a rigid slab, so by the reduced mass the stretch of a bond to one of its N, other than H's, can be a quarter or more too low.", "method": "Plane-wave PAW DFT in our DFT code. rev-vdW-DF2 made the structures and vibrations, from starts that learned potentials proposed, and r²SCAN+rVV10, optB88-vdW and RPBE are single points on those structures. optB88-vdW is close kin to rev-vdW-DF2, so their agreement shows little, and RPBE has no dispersion, so it binds large fragments too weakly. A star marks what is adsorbed. Each fragment is alone in its cell on a clean face, where a film that grows is crowded and rough. Energies are electronic, with no zero-point energy unless they say so. The slab is Hf60N60, with its lowest 60 atoms held, in a cell of 1.54 nm² by 25 Å, with a dipole correction. Its k-mesh is 2×2 shifted for structures and 3×3 shifted for energies, which are extrapolated from a Gaussian smearing of 0.2 eV. Each energy had a search for lower electronic states. rev-vdW-DF2's also tested for a magnet, and the other methods have spin only where it found one. Wavenumbers are with the slab held still, so by the reduced mass the stretch of a bond to one of its atoms is too low, by up to about half where that atom is much the lighter. Reactants and products are each at their lowest found, and apart, from runs that aren't among those timed here. Atoms count as bonded within 1.22 times the sum of their covalent radii plus 0.1 Å, and hollows of different stacking aren't told apart.", "search": "The learned potential PET-MAD began 32 scans, and refined the lowest, which it also tried at 24 other places. Another learned potential climbed from 32 copies of the lowest tops. DFT tried 2 of the lowest paths, and a lower one may exist. Moves between sites and conformers are taken to be faster than the step. One calculator jumped between all these structures, which is the likely cause of any warning on its trajectory's energy.", "known_errors": ["Against 15 barriers of small molecules on Ru, Rh, Ir and NiAl, derived from measurements (three are those of functionals that match molecular beams, one of them RPBE), the mean absolute error was 0.41 eV (46% of the mean size) in rev-vdW-DF2, 0.50 (55%) in r²SCAN+rVV10, 0.35 (39%) in optB88-vdW and 0.16 (18%) in RPBE. On average rev-vdW-DF2 put the 7 from the gas 0.56 eV (77%) too low, the 5 splittings on the surface 0.29 eV (31%) too low and the 3 recombinations 0.28 eV (22%) too high. In rev-vdW-DF2, 29 differences between them of over 0.2 eV (0.87 on average) were 58% off, and 86% had the right sign. So rev-vdW-DF2 missed our pass mark (0.2 eV and 25%, with differences under 50% off and 85% right in sign). RPBE met it. Trends between faces are barely tested. No measured case had a halogen, a precursor or a large ligand, or was on Mo or a silicide.", "In all 26 whole reactions that were checked against tabulated enthalpies (of metal halides, carbonyls and RuO₄), all four methods put the way from the gaseous precursor to the film too far uphill, by a mean 1.6 to 1.9 eV a molecule (47% to 57% of the mean size). Their spread doesn't show this error, and how it's shared among the steps is unknown.", "A random 162 steps were searched again on PET-MAD alone, about three times as hard and from another seed. In rev-vdW-DF2 its top was over 0.1 eV lower (about 14% of a typical barrier) in 24, and that much higher in 11. Only 10 of the lower ones were converged saddles that lead to the products, and those were at most 0.5 eV lower.", "As a test of the program alone, VASP made r²SCAN+rVV10 single points on the same structures for 1099 steps of smaller fragments without spin. Its barriers differed from our DFT code's by a mean 0.004 eV (0.6% of their mean size), and by at most 0.03."], "outcome": "The top is a saddle that was converged on DFT's forces, with a negative curvature along its mode. DFT relaxations from its two sides gave the structures before and after it. Those could stop at 0.05 eV/Å, so either may be a shelf and no true minimum. It's the highest point of a path of several stages, not all of which DFT followed. The reactants are still whole on both sides of this saddle, so it only changes how they're bound. ", "top_above_the_reactants_eV": {"rev-vdW-DF2": 1.04, "r²SCAN+rVV10": 1.11, "optB88-vdW": 1.02, "RPBE": 0.74, "range": "0.37 eV, 38% of their mean size (0.09 eV without RPBE)"}, "reaction_energy_eV": {"rev-vdW-DF2": 0.28, "r²SCAN+rVV10": 0.14, "optB88-vdW": 0.16, "RPBE": -0.15, "range": "0.43 eV, 236% of their mean size (0.14 eV without RPBE)", "signs": "differ, but only by RPBE's"}, "rates": {"about": "By transition-state theory, at kT/h over the highest in free energy of the top and the two sides, with no tunnelling, diffusion or count of equivalent paths. Where two fragments meet, a constant is per site, and is to be multiplied by both coverages. The adsorbate's atoms vibrate harmonically on a rigid slab, with imaginary modes and those under 50 cm⁻¹ raised to that, which understates the entropy of what is loosely bound.", "°C": [200, 300, 400], "forward": {"rev-vdW-DF2_zero_point_change_to_the_top_eV": -0.08, "rev-vdW-DF2_prefactor_over_the_top_at_300_°C_per_s": "3.7e+13", "log10_rate_constant_per_s": {"rev-vdW-DF2": [3.2, 5.1, 6.4], "r²SCAN+rVV10": [2.5, 4.5, 5.9], "optB88-vdW": [3.4, 5.2, 6.5], "RPBE": [6.4, 7.7, 8.7], "range": [3.9, 3.2, 2.8], "range_without_RPBE": [0.9, 0.7, 0.6]}}, "backward": {"rev-vdW-DF2_zero_point_change_to_the_top_eV": -0.05, "rev-vdW-DF2_prefactor_over_the_top_at_300_°C_per_s": "1.6e+12", "log10_rate_constant_per_s": {"rev-vdW-DF2": [4.7, 6.0, 7.0], "r²SCAN+rVV10": [2.5, 4.2, 5.4], "optB88-vdW": [3.6, 5.1, 6.2], "RPBE": [3.2, 4.8, 5.9], "range": [2.2, 1.8, 1.6], "range_without_RPBE": [2.2, 1.8, 1.6]}}}, "in_rev-vdW-DF2": {"apart": {"HfCp2*": "Hf to 4 Hf and 1 N; C to 1 Hf (×2); H to 1 Hf (×2)", "Hf(Cp)*": "Hf to 4 Hf and 1 N", "(Cp)*": "C to 1 Hf (×2)"}, "along_the_path": {"before": {"eV_against_the_top_on_the_structures_mesh": -1.01, "parting_Hf1–C20_Å": 2.43, "bonded": "Hf to 4 Hf and 1 N; C to 1 Hf (×2); H to 1 Hf (×2)"}, "top": {"eV_against_the_top_on_the_structures_mesh": 0.0, "parting_Hf1–C20_Å": 2.45, "bonded": "Hf to 4 Hf and 1 N; C to 1 Hf"}, "after": {"eV_against_the_top_on_the_structures_mesh": -0.56, "parting_Hf1–C20_Å": 2.54, "bonded": "Hf to 4 Hf and 1 N; C to 1 Hf (×3); H to 1 Hf"}}, "at_the_top": {"bonds_to_the_slab_Å": {"Hf1–N(s)": [2.15], "Hf1–Hf(s)": [3.16, 3.18, 3.19, 3.22], "C8–Hf(s)": [2.68]}, "own_bonds_Å": {"Hf1–C2": 2.53, "Hf1–C4": 2.53, "C2–C4": 1.42, "Hf1–C6": 2.44, "C4–C6": 1.42, "Hf1–C8": 2.37, "C6–C8": 1.45, "Hf1–C10": 2.44, "C2–C10": 1.42, "C8–C10": 1.45, "C12–C14": 1.4, "C14–C16": 1.41, "Hf1–C18": 2.51, "C16–C18": 1.41, "Hf1–C20": 2.45, "C12–C20": 1.42, "C18–C20": 1.44}, "bader_charge_e": -0.18, "bader_charges_e": {"Hf1": 1.31, "C2": -0.12, "C4": -0.13, "C6": -0.17, "C8": -0.35, "C10": -0.17, "C12": -0.06, "C14": -0.05, "C16": -0.05, "C18": -0.29, "C20": -0.36}, "work_function_eV": {"clean": 2.87, "with_it": 3.28}, "d_band_centre_of_the_bonded_atoms_when_clean_eV": 1.44, "largest_move_of_a_slab_atom_Å": 0.12, "wavenumbers_cm-1": "65i 45 50 62 66 85 93 105 114 120 149 218 262 276 324 443 553 584 588 597 608 715 718 730 782 794 801 816 819 823 863 864 869 951 977 985 1025 1032 1046 1050 1083 1086 1129 1218 1258 1298 1323 1345 1358 1394 1408 1423 1438 2821 2925 2997 3106 3115 3128 3130 3139 3149 3153", "structure_Å": "Hf1 0.00 0.00 2.12; C2 -0.08 1.16 4.37; H3 -0.92 0.97 5.03; C4 1.13 0.41 4.34; H5 1.36 -0.43 4.99; C6 1.94 0.89 3.29; H7 2.96 0.58 3.06; C8 1.22 1.96 2.63; H9 1.71 2.78 2.08; C10 -0.04 2.12 3.32; H11 -0.79 2.88 3.12; C12 -0.48 -2.99 3.94; H13 0.37 -3.63 4.16; C14 -1.55 -2.69 4.81; H15 -1.67 -3.06 5.82; C16 -2.40 -1.76 4.16; H17 -3.31 -1.33 4.57; C18 -1.88 -1.49 2.88; H19 -2.40 -0.90 2.12; C20 -0.67 -2.27 2.74; H21 0.05 -2.37 1.90; Hf(s) -1.99 1.21 -0.05; Hf(s) 1.19 1.96 -0.05; Hf(s) -1.19 -2.01 -0.10; Hf(s) 2.02 -1.20 -0.04; N(s) -0.01 -0.03 -0.03"}}, "notes": ["Whatever has over nine atoms other than H is in a wider cell than the rest. Each energy is taken against its own cell's clean slab."], "run_times": ["a search for a fragment's poses with the learned potential PET-MAD (141 atoms): 996 s on 16 vCPUs (AMD EPYC).", "a search for a step's saddles with the learned potential PET-MAD (141 atoms): 3,524 s on 16 vCPUs (Intel Xeon).", "rev-vdW-DF2 search for a saddle and its ends in our DFT code, with the learned potential PET-MAD choosing the steps (141 atoms): 12,272 s on 16 vCPUs (Intel Xeon).", "rev-vdW-DF2 relaxation of a slab in our DFT code (120 atoms): 125 s on 16 vCPUs (AMD EPYC).", "a run of our DFT code that needed more memory, 2 runs (120 to 141 atoms): 964 to 1,107 s each on 16 vCPUs (Intel Xeon).", "rev-vdW-DF2 single point on a slab in our DFT code, with a search for lower electronic states, 2 runs (120 to 141 atoms): 625 to 928 s each on 32 vCPUs (AMD EPYC).", "r²SCAN+rVV10 single point on a slab in our DFT code, with a search for lower electronic states, 2 runs (120 to 141 atoms): 717 to 899 s each on 16 vCPUs (AMD EPYC, Intel Xeon).", "optB88-vdW single point on a slab in our DFT code, with a search for lower electronic states, 2 runs (120 to 141 atoms): 219 to 336 s each on 16 vCPUs (AMD EPYC, Intel Xeon).", "RPBE single point on a slab in our DFT code, with a search for lower electronic states, 2 runs (120 to 141 atoms): 162 to 394 s each on 16 vCPUs (AMD EPYC, Intel Xeon).", "rev-vdW-DF2 single point on a slab in our DFT code, with a search for lower electronic states (120 atoms): 70 s on 16 vCPUs (AMD EPYC).", "searches for saddles and their ends with a learned potential, and not DFT (141 atoms): 26 s on one shared H100.", "rev-vdW-DF2 force constants of an adsorbate by finite differences in our DFT code, 4 runs (141 atoms): 1,230 to 3,077 s each on 16 vCPUs (AMD EPYC, Intel Xeon)."]}